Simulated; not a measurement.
{"material": "amorphous SiO₂/largely crystalline HfO₂ with an oxide layer of 50% Lu and 50% Pm", "family": "dipole layers between amorphous silica and largely crystalline hafnia", "design": {"dopant": "Lu", "codopant": "Pm", "share": 50}, "added_cations_1e14_per_cm2": {"Lu": 3.63, "Pm": 3.63}, "method": "Learned potentials made this structure. NEP89 quenched the two films, and PET-MAD relaxed them, and then, with every mass set to 25 u, melted the middle of the stack at 5000 K, held it at 3200 K for 4.5 ps, cooled it to 1400 K in 9 ps and then to 100 K, and relaxed it. r²SCAN in our DFT code at 500 eV (PAW, Γ point, dipole correction) then relaxed it for up to 12 steps, towards 0.12 eV/Å. Atoms tagged 0 stayed where the potentials put them, and those tagged 2 moved as one body. The undoped stacks' and crystalline oxides' values were calculated beforehand in our DFT code, with the same PAW files. A threshold shift is the vacuum step of a blank, which is the same stack with a layer of HfO₂, less this stack's. The learned potential is poor for open 4f shells, so it melted La in place of Pm, and only the DFT relaxation tells the two apart. There Pm is trivalent, with its 4f electrons held in the core, so their levels are left out of the gap.", "check_against_measurements": "This method missed its check: for six elements, differences between mean shifts were 0.32 V off, where 0.25 was allowed and predicting no change gives 0.44. That supports a large change's direction, and not its size. The other quantities are unchecked. No measured shift was compared for Lu. No measured shift was compared for Pm.", "limits": "There is no silicon channel, gate metal or fixed charge, and the layer was put at the interface by hand. The potentials have no explicit long-range electrostatics. PET-MAD's energies favour large dipoles more than r²SCAN's do, so it probably exaggerates differences between layers. The slab's free faces can set its gap. The melt's height is fixed by an assumed volume for each oxide, which the added thickness mostly repeats.", "note": "This is one small glass. Its step scatters from glass to glass by 0.6 to 1.2 V, depending on the layer, so only the mean of many is a prediction. A state's shares are as our DFT code divides it among the atoms, and another division would give other shares.", "caution": "Some of these results are doubtful; see the notes after them.", "zero_of_the_shifts": "The blank only adds HfO₂ to HfO₂, which should shift nothing, yet its vacuum step lies 0.26 ± 0.05 V from that of the stack with no layer, for an unknown cause. So the zero of these shifts is unsure by about that much, and those from the blank were mostly more negative than the measured ones.", "threshold_shift_of_all_cells_V": {"mean": -0.48, "standard_error": 0.073, "cells": 127, "mean_from_the_stack_with_no_layer": -0.215}, "r2SCAN": {"vacuum_step_hafnia_less_silica_eV": -0.691, "slab_gap_eV": 4.284, "highest_filled_state_shares": {"O": 0.95, "Si": 0.0, "Hf": 0.04, "Pm": 0.0, "Lu": 0.0}, "lowest_empty_state_shares": {"O": 0.45, "Si": 0.02, "Hf": 0.33, "Pm": 0.07, "Lu": 0.12}, "threshold_shift_V": -0.576, "largest_force_left_eV_per_angstrom": 0.072, "dopants": {"Lu": {"effective_coordination_number": 5.51, "oxygen_bond_angstrom": 2.222, "share_of_its_oxygens_on_Si": 0.25, "share_of_its_oxygens_on_Hf": 0.9}, "Pm": {"effective_coordination_number": 5.55, "oxygen_bond_angstrom": 2.38, "share_of_its_oxygens_on_Si": 0.46, "share_of_its_oxygens_on_Hf": 0.62}}, "Si_O_Si_bridges": 41, "oxygens_on_one_Si": 14, "O_O_bonds": 0}, "structure_from_the_learned_potentials": {"cell_angstrom": [10.5, 10.5, 29.0], "elements": "O O Si O O O O O O Si Si O Si Si Si O O O Si O O O Si O O O Si Si O O Si O O O Si O Si O O Si O O O O O Si O Si O Si Si O O Si Si Si O O O O O Si O O O O Si Si O O O O Hf O O Hf Hf O O Hf O O O Hf O O O O O O O O O Hf O O O Hf Hf O O Hf O Hf O O Hf O Hf O Hf O O O Hf O Hf Hf O O O O O Hf Hf O Hf Hf Hf Hf O O O O O O Hf O O O O Hf O O Pm O O O O Lu Lu O O O Pm O O Lu O O Pm O Pm Lu", "tags": "01111011100000101111101111100001011011100010001001100011011011101101010121122121111122211211222211222111122221212111122222112112111111221122222211111111111111111111", "positions_angstrom": [[4.499, 5.243, 7.939], [1.893, 2.566, 9.712], [7.214, 9.278, 15.163], [9.952, 1.11, 14.431], [3.036, 8.477, 11.779], [5.368, 9.921, 7.769], [4.656, 7.042, 9.999], [7.905, 1.989, 10.17], [10.384, 5.911, 10.095], [0.792, 3.009, 8.589], [7.914, 2.068, 6.315], [8.447, 5.785, 8.448], [2.76, 0.124, 5.575], [0.438, 2.083, 5.804], [8.778, 5.947, 9.995], [2.792, 8.955, 5.161], [2.485, 5.768, 9.912], [1.901, 1.074, 14.609], [1.217, 5.727, 10.956], [8.034, 7.131, 10.751], [1.104, 6.912, 12.058], [0.823, 3.657, 5.42], [4.173, 8.458, 10.669], [5.709, 0.947, 9.776], [6.941, 8.671, 13.62], [8.124, 4.605, 10.709], [1.823, 2.737, 11.342], [3.788, 9.513, 7.962], [1.086, 4.467, 7.87], [6.609, 2.054, 5.31], [2.963, 7.455, 5.992], [4.747, 10.207, 13.523], [4.731, 3.863, 5.685], [6.962, 0.38, 12.112], [4.043, 5.627, 9.461], [4.02, 1.155, 5.156], [4.636, 3.609, 11.753], [4.804, 0.245, 17.595], [5.578, 8.77, 11.448], [8.201, 5.135, 6.991], [9.337, 1.757, 5.562], [6.716, 5.608, 6.422], [9.157, 2.814, 12.256], [8.079, 3.522, 7.019], [2.84, 0.066, 7.194], [6.01, 0.874, 8.184], [7.578, 7.698, 18.629], [5.057, 2.26, 5.842], [9.622, 5.495, 6.221], [8.893, 3.144, 10.732], [9.174, 5.596, 14.91], [3.342, 8.028, 7.469], [1.396, 0.926, 5.114], [5.08, 5.308, 6.41], [1.774, 8.225, 12.757], [5.994, 9.711, 12.718], [7.493, 1.018, 7.505], [1.029, 1.591, 12.162], [4.675, 4.59, 13.025], [1.676, 6.366, 6.009], [4.755, 4.491, 10.398], [6.634, 1.478, 10.971], [9.984, 3.167, 9.533], [4.261, 6.503, 5.611], [3.61, 9.483, 9.568], [8.453, 5.477, 13.476], [0.707, 5.04, 6.358], [0.773, 0.662, 13.505], [0.707, 1.94, 7.386], [3.37, 2.631, 11.821], [5.08, 1.998, 7.455], [6.313, 4.172, 15.24], [9.262, 4.702, 22.347], [5.803, 4.933, 20.206], [5.243, 6.956, 18.07], [4.01, 2.116, 23.452], [7.51, 2.116, 23.454], [2.911, 8.221, 16.614], [5.759, 6.065, 23.827], [9.098, 0.414, 16.64], [0.084, 1.679, 17.201], [2.153, 4.348, 20.325], [7.58, 10.463, 17.992], [4.255, 4.045, 15.0], [0.506, 8.839, 22.071], [9.263, 3.26, 23.876], [4.01, 8.838, 22.068], [0.521, 4.125, 18.149], [6.1, 8.643, 16.151], [4.014, 6.116, 21.868], [7.999, 2.192, 16.612], [9.872, 7.246, 19.348], [7.504, 8.837, 22.069], [9.255, 9.951, 22.354], [7.508, 6.118, 21.868], [9.256, 0.816, 23.826], [3.0, 5.469, 18.392], [0.837, 5.727, 19.373], [5.758, 9.954, 22.357], [7.514, 3.588, 22.06], [2.259, 3.258, 23.87], [0.362, 9.009, 19.636], [10.321, 9.519, 17.765], [6.112, 5.737, 16.657], [9.266, 4.912, 20.141], [0.51, 6.119, 21.867], [5.763, 4.704, 22.345], [5.759, 0.82, 23.833], [0.507, 7.361, 23.457], [1.854, 7.568, 19.843], [4.008, 7.362, 23.457], [4.371, 2.12, 15.488], [9.254, 8.506, 23.881], [4.964, 4.052, 17.42], [7.588, 0.954, 19.805], [10.488, 6.525, 15.127], [7.592, 6.003, 19.749], [0.508, 2.115, 23.451], [2.258, 6.062, 23.823], [4.012, 3.586, 22.058], [2.258, 0.816, 23.824], [0.506, 0.868, 21.867], [2.222, 4.434, 15.272], [6.033, 8.927, 18.243], [7.505, 7.362, 23.458], [1.024, 6.711, 17.452], [2.066, 6.504, 15.686], [2.258, 9.95, 22.352], [3.228, 7.441, 18.383], [4.116, 4.098, 19.301], [4.172, 8.98, 19.159], [9.264, 10.062, 20.294], [9.035, 2.234, 19.466], [5.996, 10.07, 20.194], [4.016, 0.868, 21.869], [2.258, 8.505, 23.879], [4.145, 0.501, 19.592], [7.442, 4.96, 18.052], [7.506, 0.868, 21.87], [0.51, 3.588, 22.056], [5.755, 8.509, 23.886], [2.262, 4.702, 22.345], [9.259, 6.064, 23.825], [5.761, 3.262, 23.872], [7.888, 2.591, 14.113], [8.736, 9.04, 15.689], [4.29, 5.997, 15.619], [0.885, 9.603, 12.972], [5.989, 2.696, 11.854], [9.494, 7.575, 17.154], [0.863, 2.801, 15.637], [1.294, 4.257, 11.678], [5.898, 2.029, 19.309], [7.153, 0.393, 15.123], [0.929, 2.191, 19.744], [2.074, 10.372, 20.068], [3.247, 2.253, 19.058], [9.034, 3.579, 17.862], [2.328, 7.816, 14.19], [9.562, 4.052, 15.405], [6.762, 6.357, 12.348], [8.043, 6.299, 15.91], [3.67, 10.215, 15.487], [5.863, 2.067, 17.075]]}, "structure_after_r2SCAN": {"cell_angstrom": [10.5, 10.5, 29.0], "elements": "O O Si O O O O O O Si Si O Si Si Si O O O Si O O O Si O O O Si Si O O Si O O O Si O Si O O Si O O O O O Si O Si O Si Si O O Si Si Si O O O O O Si O O O O Si Si O O O O Hf O O Hf Hf O O Hf O O O Hf O O O O O O O O O Hf O O O Hf Hf O O Hf O Hf O O Hf O Hf O Hf O O O Hf O Hf Hf O O O O O Hf Hf O Hf Hf Hf Hf O O O O O O Hf O O O O Hf O O Pm O O O O Lu Lu O O O Pm O O Lu O O Pm O Pm Lu", "tags": "01111011100000101111101111100001011011100010001001100011011011101101010121122121111122211211222211222111122221212111122222112112111111221122222211111111111111111111", "positions_angstrom": [[4.499, 5.243, 7.939], [1.897, 2.622, 9.747], [7.853, 9.397, 14.986], [10.558, 1.124, 14.547], [3.369, 8.412, 11.76], [5.368, 9.921, 7.769], [4.807, 7.125, 9.803], [7.816, 2.2, 10.01], [10.502, 6.04, 10.017], [0.792, 3.009, 8.589], [7.914, 2.068, 6.315], [8.447, 5.785, 8.448], [2.76, 0.124, 5.575], [0.438, 2.083, 5.804], [8.882, 5.995, 9.985], [2.792, 8.955, 5.161], [2.64, 5.764, 9.984], [2.526, 1.042, 14.633], [1.305, 5.823, 10.935], [8.19, 7.134, 10.854], [1.27, 7.027, 12.03], [0.823, 3.657, 5.42], [4.433, 8.489, 10.593], [5.749, 0.911, 9.775], [7.502, 8.709, 13.466], [8.325, 4.665, 10.819], [1.957, 2.907, 11.365], [3.788, 9.513, 7.962], [1.086, 4.467, 7.87], [6.609, 2.054, 5.31], [2.963, 7.455, 5.992], [5.248, 10.089, 13.512], [4.731, 3.863, 5.685], [7.285, 0.354, 11.912], [4.181, 5.682, 9.46], [4.02, 1.155, 5.156], [4.92, 3.765, 11.69], [5.545, 0.217, 17.472], [5.864, 8.782, 11.311], [8.201, 5.135, 6.991], [9.337, 1.757, 5.562], [6.716, 5.608, 6.422], [9.322, 2.572, 12.077], [8.079, 3.522, 7.019], [2.84, 0.066, 7.194], [6.01, 0.874, 8.184], [8.39, 7.715, 18.414], [5.057, 2.26, 5.842], [9.622, 5.495, 6.221], [8.942, 3.146, 10.666], [9.902, 5.513, 14.821], [3.342, 8.028, 7.469], [1.396, 0.926, 5.114], [5.08, 5.308, 6.41], [2.122, 8.229, 12.737], [6.422, 9.642, 12.568], [7.493, 1.018, 7.505], [1.402, 1.695, 12.282], [5.278, 4.753, 12.925], [1.676, 6.366, 6.009], [5.016, 4.57, 10.311], [6.727, 1.483, 10.914], [9.965, 3.208, 9.435], [4.261, 6.503, 5.611], [3.678, 9.505, 9.573], [9.265, 5.243, 13.373], [0.707, 5.04, 6.358], [1.34, 0.692, 13.575], [0.707, 1.94, 7.386], [3.492, 3.066, 11.858], [5.08, 1.998, 7.455], [7.037, 4.141, 15.024], [10.119, 4.647, 22.192], [6.686, 4.905, 20.048], [6.053, 6.954, 17.918], [4.867, 2.06, 23.298], [8.367, 2.061, 23.3], [3.719, 8.233, 16.486], [6.616, 6.01, 23.672], [9.915, 0.396, 16.56], [0.907, 1.568, 17.277], [2.966, 4.274, 20.176], [8.356, 10.439, 17.861], [4.976, 4.035, 14.876], [1.363, 8.784, 21.916], [10.12, 3.205, 23.722], [4.867, 8.783, 21.913], [1.398, 4.027, 17.948], [6.773, 8.747, 15.998], [4.871, 6.061, 21.714], [8.795, 2.175, 16.63], [10.624, 7.17, 19.216], [8.362, 8.782, 21.914], [10.112, 9.896, 22.199], [8.365, 6.063, 21.714], [10.113, 0.761, 23.672], [3.849, 5.445, 18.298], [1.672, 5.669, 19.225], [6.615, 9.9, 22.202], [8.372, 3.533, 21.906], [3.116, 3.203, 23.715], [1.158, 8.952, 19.457], [11.092, 9.414, 17.577], [6.877, 5.68, 16.581], [10.139, 4.841, 19.965], [1.368, 6.064, 21.712], [6.62, 4.649, 22.191], [6.616, 0.764, 23.678], [1.364, 7.306, 23.302], [2.641, 7.516, 19.702], [4.866, 7.307, 23.302], [4.987, 2.145, 15.483], [10.111, 8.451, 23.726], [5.854, 4.024, 17.351], [8.402, 0.917, 19.67], [11.165, 6.471, 15.107], [8.518, 6.058, 19.6], [1.366, 2.06, 23.296], [3.115, 6.008, 23.668], [4.87, 3.532, 21.904], [3.116, 0.761, 23.669], [1.363, 0.812, 21.713], [2.971, 4.455, 15.16], [6.811, 8.926, 18.072], [8.362, 7.307, 23.303], [1.817, 6.687, 17.347], [2.826, 6.499, 15.594], [3.115, 9.895, 22.197], [4.039, 7.423, 18.248], [4.964, 4.064, 19.213], [4.973, 8.943, 19.044], [10.091, 9.981, 20.137], [9.901, 2.164, 19.489], [6.818, 10.03, 20.051], [4.873, 0.812, 21.715], [3.115, 8.45, 23.725], [4.941, 0.467, 19.465], [8.385, 5.051, 17.889], [8.363, 0.813, 21.716], [1.368, 3.533, 21.902], [6.612, 8.454, 23.731], [3.119, 4.647, 22.191], [10.116, 6.01, 23.67], [6.618, 3.207, 23.717], [8.677, 2.625, 14.181], [9.373, 9.093, 15.522], [5.064, 5.969, 15.529], [1.335, 9.649, 13.018], [6.024, 2.591, 11.857], [10.196, 7.542, 16.973], [1.678, 2.877, 15.81], [1.243, 4.352, 11.658], [6.708, 1.982, 19.184], [7.744, 0.514, 14.963], [1.785, 2.12, 19.651], [2.854, 10.364, 19.868], [4.059, 2.229, 18.945], [9.85, 3.532, 17.912], [2.784, 7.762, 14.106], [10.302, 4.009, 15.413], [7.428, 6.246, 12.686], [8.674, 6.307, 15.635], [4.334, 10.282, 15.462], [6.64, 1.989, 16.947]]}, "notes_on_the_results": {"known_limit": "Where our DFT code holds a lanthanide's 4f shell in the core, it uses pslibrary's PAW files with an added f projector. That projector was set by agreement with VASP, so a repeat in VASP isn't wholly independent. "}, "run_times": ["melt and quench of 2 cells with the learned potential PET-MAD, 64 runs (164 atoms): 2,799 to 5,466 s each on 4 vCPUs (AMD EPYC, Intel Xeon).", "r²SCAN relaxation in our DFT code, 128 runs (164 atoms): 192 to 1,588 s each on 16 vCPUs (AMD EPYC, Intel Xeon).", "HSE06 single point in our DFT code, 4 runs (164 atoms): 889 to 1,066 s each on 16 vCPUs (Intel Xeon)."]}